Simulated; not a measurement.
{"formula": "LiYbAlF6", "space_group": "P-31c", "property": "Seebeck coefficient against doping and temperature", "of": {"carriers": "electrons"}, "method": {"name": "Boltzmann equation at a constant relaxation time, on r²SCAN's bands with spin–orbit coupling", "program": "The DFT code and BoltzTraP2 26.3.1", "known_error": "In our tests on six undoped semimetals at 300 K, it had the wrong sign in four, and missed the measured coefficients by 9 to 177 μV/K. In later tests with the DFT code on ScAs and WSi₂, whose bands overlap by over 1 eV, it had the right signs, and missed their small coefficients by up to 7 μV/K. In our tests on 18 doped crystals with gaps under 1 eV in r²SCAN, it missed 76 measured coefficients by 24 μV/K in the median, and nine in ten by under 100. Our checks add no k-points between the lines that a note describes, so a value can occasionally be off by several times what they show, above all where many bands cross near an edge, as in a supercell."}, "notes": ["Each mass is that of one parabolic band with as many electrons and the same conductivity or Seebeck coefficient. Those are of the electrons alone, and count the undoped crystal's own among them.", "The values without an axis are for grains of all orientations side by side.", "While one sign of carrier conducts, the coefficient depends on how the relaxation time changes with energy, and not on its length. The second set of values has scattering in proportion to the density of states, which in doped crystals missed measurements by more, nearly always falling short, and sometimes had the wrong sign. Among undoped semimetals it had the measured sign in CoSi, NbP, NbAs, TaAs and ScAs, but on r²SCAN's bands not in Fe₂VAl.", "Doping only moves the Fermi level in the static crystal's bands, which is crude at 10²¹ per cm³. Phonon drag and polarons are left out, and whether the crystal can be so doped or so heated isn't calculated.", "The remaining notes are on the crystal's structure and ground state.", "r²SCAN binds trivalent Yb too weakly, by about 0.6 eV for each Yb atom beyond its usual error, and divalent YbCl₂ by 0.4, in our tests against measurement.", "r²SCAN puts ytterbium's filled 4f states too high, so the real gap may be much wider than r²SCAN's.", "With spin–orbit coupling a gap in r²SCAN is usually too narrow, so it needn't be nearer the real one than the gap without."], "caution": "Some of these results are doubtful; see the notes after them.", "structure": {"cell": {"a": 5.019, "c": 9.845}, "sites": [["Li", "2c", "1/3", "2/3", 0.25], ["Yb", "2b", 0, 0, 0], ["Al", "2d", "2/3", "1/3", 0.25], ["F", "12i", 0.0287, 0.3797, 0.6453]], "relaxed_in": "r²SCAN", "starting_structure": "a calculated one from the Materials Project"}, "values": {"net_doping_per_cm3": [1e+18, 1e+19, 1e+20, 1e+21], "seebeck_coefficient_microvolt_per_K": {"300 K": [-37, -37, -35, -17], "600 K": [-50, -50, -49, -35], "900 K": [-59, -59, -58, -48]}, "seebeck_coefficient_with_scattering_by_density_of_states_microvolt_per_K": {"300 K": [-29, -29, -26, -8], "600 K": [-32, -32, -31, -18], "900 K": [-36, -36, -35, -26]}, "seebeck_coefficient_by_axis_microvolt_per_K": {"a": {"300 K": [-38, -38, -36, -18], "600 K": [-49, -49, -48, -35], "900 K": [-59, -59, -58, -48]}, "c": {"300 K": [-35, -35, -33, -16], "600 K": [-52, -52, -52, -35], "900 K": [-61, -61, -60, -47]}}, "conductivity_over_relaxation_time_1e18_per_ohm_m_s": {"300 K": [18, 18, 19, 45], "600 K": [28, 28, 28, 45], "900 K": [38, 38, 39, 51]}, "conductivity_over_relaxation_time_by_axis_1e18_per_ohm_m_s": {"a": {"300 K": [18, 18, 19, 44], "600 K": [28, 28, 28, 44], "900 K": [37, 37, 38, 50]}, "c": {"300 K": [18, 18, 19, 47], "600 K": [28, 28, 29, 47], "900 K": [39, 39, 40, 52]}}, "undoped_seebeck_coefficient_microvolt_per_K": {"300 K": -37, "600 K": -50, "900 K": -59}, "undoped_seebeck_coefficient_with_scattering_by_density_of_states_microvolt_per_K": {"300 K": -29, "600 K": -32, "900 K": -36}, "undoped_seebeck_coefficient_by_axis_microvolt_per_K": {"a": {"300 K": -38, "600 K": -49, "900 K": -59}, "c": {"300 K": -35, "600 K": -52, "900 K": -61}}, "undoped_conductivity_over_relaxation_time_1e18_per_ohm_m_s": {"300 K": 18, "600 K": 28, "900 K": 38}, "undoped_conductivity_over_relaxation_time_by_axis_1e18_per_ohm_m_s": {"a": {"300 K": 18, "600 K": 28, "900 K": 37}, "c": {"300 K": 18, "600 K": 28, "900 K": 39}}, "undoped_carriers_of_each_sign_per_cm3": {"300 K": 3.9e+20, "600 K": 6.1e+20, "900 K": 8.5e+20}, "fermi_level_above_the_conduction_band_bottom_eV": {"300 K": [0.12, 0.12, 0.12, 0.39], "600 K": [0.22, 0.23, 0.23, 0.4], "900 K": [0.32, 0.32, 0.33, 0.44]}, "conductivity_mass_in_electron_masses": {"300 K": [0.6, 0.6, 0.6, 0.63], "600 K": [0.62, 0.62, 0.62, 0.64], "900 K": [0.63, 0.63, 0.64, 0.65]}, "seebeck_mass_in_electron_masses": {"300 K": [0.67, 0.67, 0.64, 0.57], "600 K": [0.61, 0.61, 0.61, 0.59], "900 K": [0.61, 0.61, 0.61, 0.59]}, "highest_power_factor_over_relaxation_time_1e10_W_per_m_K2_s": {"300 K": 2.5, "600 K": 7.0, "900 K": 13}, "doping_at_that_power_factor_per_cm3": {"300 K": 1e+17, "600 K": 1e+17, "900 K": 1e+17}, "seebeck_coefficient_at_that_power_factor_microvolt_per_K": {"300 K": -37, "600 K": -50, "900 K": -59}, "overlap_of_these_bands_eV": 0.01}, "ground_state": {"method": "r²SCAN", "program": "dft", "energy_above_hull_meV_per_atom": 0, "magnetic_order": "none"}, "notes_on_the_results": {"notes": ["Those differ slightly, which adds to the error of any difference between the runs, and can by itself fail a check.", "The undoped crystal's own electrons and holes change the coefficient by 10 μV/K or more up to 10²⁰ per cm³ at 300 K, up to 10²⁰ at 600 K and up to 10²⁰ at 900 K, and the second set's often at heavier doping and lower temperature too. Those values hang on the overlap, and on giving electrons and holes the same relaxation time. r²SCAN can close a real gap. HSE06 gives these bands a gap of 2.28 eV.", "The bands have an overlap of 0.01 eV, against a gap of 0.25 eV without spin–orbit coupling. A narrow gap or an overlap can change much with the method, and these results with it. r²SCAN puts empty f bands too low and filled ones too high, so these results would be unreliable if the narrow f bands of Yb lay near a band edge, which this calculation doesn't tell.", "Within 0.3 eV of their bottom, the conduction bands have minima at Γ (one valley).", "The sums count the calculated bands' states within 1.2 eV of the band edges, with BoltzTraP2's limit on the Fermi function's argument (fd._FD_XMAX) set to 60. For the second set, our script finds the mean squared velocity at each energy in bins of 0.005 meV, on up to eight randomly shifted k-meshes.", "BoltzTraP2 interpolated the bands from 282 k-points that symmetry leaves distinct, and misses further points near the edges by about 1 meV. The crystal's lattice planes lie up to 9.8 Å apart, so each k-point near a band edge was put on a line of 16 across the zone, at right angles to those planes. As a check, the sums were repeated with lines of half as many, and with a Fourier series that is smoother from one line to the next, and on a coarser mesh of the interpolated bands, each time with other random shifts. That changes the given tables of Seebeck coefficients and conductivities by 3% or less, with a coefficient's size taken as at least 86 μV/K and at most 500.", "The undoped values hang on the overlap, and the coefficient above all on the assumption that electrons and holes have the same relaxation time.", "The highest power factor is sought among the dopings of 10¹⁷ to 10²¹ per cm³ that give the coefficient the carriers' own sign, and leave the Fermi level within 0.5 eV of the overlap. At 300, 600 and 900 K it is still rising at one of those limits. At 300, 600 and 900 K its coefficient is under 100 μV/K in size, so the carriers' own conduction of heat would leave a poor thermoelectric."]}, "run_times": {"this_property": ["r²SCAN+SOC single point with band energies, 3 runs (18 atoms, 108 k-points): from 21 s (bands at 73 k-points) to 37 s (bands at 62 k-points) on 16 vCPUs (Intel Xeon), summing to 85 s.", "r²SCAN+SOC single point with band energies (18 atoms, 108 k-points, bands at 150 k-points): 4.3 min on 16 vCPUs (Intel Xeon).", "BoltzTraP2, band interpolation and Boltzmann transport, 4 runs (18 atoms, 10 bands): from 11 s to 46 s (both of those: 282 irreducible k-points) on 4 vCPUs (Intel Xeon), summing to 85 s.", "BoltzTraP2, band interpolation and search for valleys (18 atoms, 10 bands, 138 irreducible k-points): 3 s on 4 vCPUs (AMD EPYC).", "Together these used 98 vCPU-minutes."]}}